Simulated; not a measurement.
{"formula": "WS2", "space_group": "R3m", "property": "core-level shift in X-ray photoemission", "of": {"line": "S 2p", "reference": "2H-TaS₂, in space group 194"}, "method": {"name": "r²SCAN without spin–orbit coupling, with a core electron taken out of one atom in a supercell of 48 atoms, and the valence electrons relaxed (ΔSCF). Our own script subtracts the reference crystal's result", "program": "VASP 6.6.1, with our DFT code and pydefect 0.10.1 for a charged supercell's images", "known_error": "In our tests on 31 lines of mostly covalent crystals with a gap and no oxygen or halogen, it missed the measured shifts by 0.3 eV on average, usually too high, and by about 0.9 in diamond, AlN and ZnS, while in ionic oxides most shifts were about 1 eV too high."}, "notes": ["The hole leaves the supercell charged. The screening part includes a correction of +0.22 eV for its periodic images, with the electrons' permittivity of 5.5 to 13.3 that our DFT code gives in r²SCAN.", "Counted from the valence band's top, as the known error's measurements of such crystals are too, a shift tells as much of that top as of the atom's charge. Counted from the Fermi level, as most spectra are, the line would lie higher by up to that top's real distance from the conduction band. The top is r²SCAN's, whose error differs between kinds of state, so a small shift between two crystals with unlike tops may be the functional's.", "The sites of S are numbered as the structure lists them, and a value without a site is the mean over its atoms.", "A positive shift is a higher binding energy than the reference's. The initial-state part is from the level's depth in the ground state, and the screening part is positive where the hole is screened less well than in the reference. Satellites, vibrations and surfaces are left out.", "The level's depth is from the crystal's own cell, and the screening part from two runs of the supercell with the same settings, with the hole and without. There the hole's atom is a species of its own, and the others may have softer PAW files.", "The reference was calculated at its measured structure.", "The remaining notes are on the crystal's structure and ground state.", "The gap in r²SCAN+rVV10 is typically 20 to 30% too narrow, by our tests.", "With spin–orbit coupling a gap in r²SCAN+rVV10 is usually too narrow, so it needn't be nearer the real one than the gap without."], "structure": {"cell": {"a": 3.172, "c": 18.714}, "sites": [["W", "3a", 0, 0, 0], ["S", "3a", 0, 0, 0.2499], ["S", "3a", 0, 0, 0.4168]], "relaxed_in": "r²SCAN+rVV10", "starting_structure": "a measured one from the Crystallography Open Database"}, "values": {"binding_energy_from_the_valence_band_top_eV": 162.1, "binding_energy_shift_eV": 1.29, "initial_state_part_eV": 0.96, "screening_part_eV": 0.33, "binding_energy_from_the_valence_band_top_by_site_eV": {"S1": 162.1, "S2": 162.1}, "binding_energy_shift_by_site_eV": {"S1": 1.29, "S2": 1.29}, "initial_state_part_by_site_eV": {"S1": 0.96, "S2": 0.96}, "screening_part_by_site_eV": {"S1": 0.33, "S2": 0.33}, "counted_from": "the valence band's top", "reference_counted_from": "the Fermi level"}, "ground_state": {"method": "r²SCAN+rVV10", "program": "our DFT code", "energy_above_hull_meV_per_atom": 0, "magnetic_order": "none"}, "run_times": {"this_property": ["Our DFT code, r²SCAN DFPT permittivity and Born charges with their ground state (3 atoms, 432 k-points, 432-point k-mesh for the density and further k-points of its own for the field's response): 17 s on 4 vCPUs (AMD EPYC).", "pydefect, image-charge correction: 1 s on 4 vCPUs (AMD EPYC).", "Its runs, timed or not, include those on its reference."]}}